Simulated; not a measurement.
{"series": "Permittivity and gap: perovskite SrTiO₃ with 1 Zr for Ti in 4 formula units, as a (110) film under biaxial strain", "what_changes": "the strain", "about": "These values are gathered from the members' own records, and the series may have further members that aren't given here. A pair of members is compared in the methods that have both. The methods disagree on it if two put it in opposite orders, each by more than any stated margin, and it's otherwise too close to tell if one is within that margin. Signs are counted likewise. A percentage is null where the mean size is within the margin. Agreement between methods doesn't show that they're right.", "quantities": [{"quantity": "1000 over the static permittivity normal to the film", "methods_and_checks": ["DFT in VASP at 0 K, in small ordered cells, from structures that the learned potential PET-MAD proposed. Each functional has its own relaxations. A ferroelectric cell's permittivity is that of one frozen domain. So a dopant or strain that makes it more polar can lower it here, and yet raise it at room temperature, by bringing the Curie point nearer. No such permittivity has a check against measurements. Of the checks against measurements that bear on such cells, r²SCAN+rVV10 passed 2 and missed 4, as the members' records say. It missed the check of changes with doping and alloying. A doped cell is one arrangement in one shape of cell, either of which can decide the sign of a change. Undoped SrTiO₃ is slightly ferroelectric here in r²SCAN+rVV10 and PBEsol, but not in the LDA, so a change that undoes this can raise its permittivity. The real crystal isn't polar even when cold, because of its ions' quantum motion, which is left out here."], "members": [{"member": "−2%", "note": "By formal charges, its ions' shifts give a polarisation in µC/cm² of 9.4 in r²SCAN+rVV10, 10.4 in PBEsol and 7.2 in the LDA. Its own record lists a doubt.", "r²SCAN+rVV10": 15.4, "PBEsol": 15.1, "LDA": 10.8}, {"member": "0%", "note": "By formal charges, its ions' shifts give a polarisation in µC/cm² of 12.9 in r²SCAN+rVV10, 15.6 in PBEsol and 11.3 in the LDA. Its own record lists a doubt.", "r²SCAN+rVV10": 12.1, "PBEsol": 13.0, "LDA": 7.5}, {"member": "+2%", "note": "By formal charges, its ions' shifts give a polarisation in µC/cm² of 16.6 in r²SCAN+rVV10, 18.2 in PBEsol and 14.6 in the LDA. Its own record lists a doubt.", "r²SCAN+rVV10": 13.4, "PBEsol": 11.9, "LDA": 8.6}], "agreement": {"margin": 0.4, "all methods": {"on_each_member's_sign": {"agree": 3, "disagree": 0}, "on_each_pair's_order": {"agree": 2, "disagree": 1}}, "PBEsol against r²SCAN+rVV10": {"on_each_member's_sign": {"agree": 3, "disagree": 0}, "on_each_pair's_order": {"agree": 2, "disagree": 1}, "mean_difference": -0.3, "mean_absolute_difference_as_percent_of_the_mean_size": 6.6, "mean_absolute_difference_in_changes_between_members_as_percent_of_their_mean_size": 72.7}, "LDA against r²SCAN+rVV10": {"on_each_member's_sign": {"agree": 3, "disagree": 0}, "on_each_pair's_order": {"agree": 3, "disagree": 0}, "mean_difference": -4.67, "mean_absolute_difference_as_percent_of_the_mean_size": 34.2, "mean_absolute_difference_in_changes_between_members_as_percent_of_their_mean_size": 6.1}}}, {"quantity": "1000 over the mean static permittivity", "methods_and_checks": ["DFT in VASP at 0 K, in small ordered cells, from structures that the learned potential PET-MAD proposed. Each functional has its own relaxations. A ferroelectric cell's permittivity is that of one frozen domain. So a dopant or strain that makes it more polar can lower it here, and yet raise it at room temperature, by bringing the Curie point nearer. No such permittivity has a check against measurements. Of the checks against measurements that bear on such cells, r²SCAN+rVV10 passed 2 and missed 4, as the members' records say. It missed the check of changes with doping and alloying. A doped cell is one arrangement in one shape of cell, either of which can decide the sign of a change. Undoped SrTiO₃ is slightly ferroelectric here in r²SCAN+rVV10 and PBEsol, but not in the LDA, so a change that undoes this can raise its permittivity. The real crystal isn't polar even when cold, because of its ions' quantum motion, which is left out here."], "members": [{"member": "−2%", "note": "By formal charges, its ions' shifts give a polarisation in µC/cm² of 9.4 in r²SCAN+rVV10, 10.4 in PBEsol and 7.2 in the LDA. Its own record lists a doubt.", "r²SCAN+rVV10": 7.3, "PBEsol": 8.7, "LDA": 6.7}, {"member": "0%", "note": "By formal charges, its ions' shifts give a polarisation in µC/cm² of 12.9 in r²SCAN+rVV10, 15.6 in PBEsol and 11.3 in the LDA. Its own record lists a doubt.", "r²SCAN+rVV10": 12.4, "PBEsol": 13.5, "LDA": 9.4}, {"member": "+2%", "note": "By formal charges, its ions' shifts give a polarisation in µC/cm² of 16.6 in r²SCAN+rVV10, 18.2 in PBEsol and 14.6 in the LDA. Its own record lists a doubt.", "r²SCAN+rVV10": 15.0, "PBEsol": 13.2, "LDA": 10.8}], "agreement": {"margin": 0.4, "all methods": {"on_each_member's_sign": {"agree": 3, "disagree": 0}, "on_each_pair's_order": {"agree": 2, "disagree": 0, "too_close_to_tell": 1}}, "PBEsol against r²SCAN+rVV10": {"on_each_member's_sign": {"agree": 3, "disagree": 0}, "on_each_pair's_order": {"agree": 2, "disagree": 0, "too_close_to_tell": 1}, "mean_difference": 0.233, "mean_absolute_difference_as_percent_of_the_mean_size": 12.4, "mean_absolute_difference_in_changes_between_members_as_percent_of_their_mean_size": 41.6}, "LDA against r²SCAN+rVV10": {"on_each_member's_sign": {"agree": 3, "disagree": 0}, "on_each_pair's_order": {"agree": 3, "disagree": 0}, "mean_difference": -2.6, "mean_absolute_difference_as_percent_of_the_mean_size": 22.5, "mean_absolute_difference_in_changes_between_members_as_percent_of_their_mean_size": 46.8}}}, {"quantity": "the permittivity between fields of ±1 MV/cm normal to the film", "methods_and_checks": ["DFT in VASP at 0 K, in small ordered cells, from structures that the learned potential PET-MAD proposed. Each functional has its own relaxations. Of the checks against measurements that bear on such cells, r²SCAN+rVV10 passed none and missed 1, as the members' records say. A doped cell is one arrangement in one shape of cell, either of which can decide the sign of a change."], "members": [{"member": "−2%", "note": "The field switches it in r²SCAN+rVV10 and the LDA. Its own record lists a doubt.", "r²SCAN+rVV10": 218.0, "PBEsol": 75.1, "LDA": 198.0}, {"member": "0%", "note": "The field switches it in every functional. Its own record lists a doubt.", "r²SCAN+rVV10": 225.0, "PBEsol": 249.0, "LDA": 218.0}, {"member": "+2%", "note": "The field switches it in PBEsol and the LDA. Its own record lists a doubt.", "r²SCAN+rVV10": 143.0, "PBEsol": 155.0, "LDA": 183.0}], "agreement": {"margin": 6.5, "all methods": {"on_each_member's_sign": {"agree": 3, "disagree": 0}, "on_each_pair's_order": {"agree": 2, "disagree": 1}}, "PBEsol against r²SCAN+rVV10": {"on_each_member's_sign": {"agree": 3, "disagree": 0}, "on_each_pair's_order": {"agree": 2, "disagree": 1}, "mean_difference": -35.6, "mean_absolute_difference_as_percent_of_the_mean_size": 30.5, "mean_absolute_difference_in_changes_between_members_as_percent_of_their_mean_size": 203.5}, "LDA against r²SCAN+rVV10": {"on_each_member's_sign": {"agree": 3, "disagree": 0}, "on_each_pair's_order": {"agree": 3, "disagree": 0}, "mean_difference": 4.33, "mean_absolute_difference_as_percent_of_the_mean_size": 11.4, "mean_absolute_difference_in_changes_between_members_as_percent_of_their_mean_size": 73.2}}}, {"quantity": "the gap, in eV", "methods_and_checks": ["DFT in VASP at 0 K, in small ordered cells, from structures that the learned potential PET-MAD proposed. Each functional has its own relaxations, but for the hybrids and any G₀W₀, which are on the r²SCAN+rVV10 structures. Of the checks against measurements that bear on such cells, HSE06 passed 1 and missed none, as the members' records say. A doped cell is one arrangement in one shape of cell, either of which can decide the sign of a change."], "members": [{"member": "−2%", "note": "Its own record lists a doubt.", "r²SCAN+rVV10": 2.78, "PBEsol": 2.42, "LDA": 2.28, "HSE06": 3.93, "dielectric-dependent hybrid": 4.0}, {"member": "0%", "note": "Its own record lists a doubt.", "r²SCAN+rVV10": 2.71, "PBEsol": 2.39, "LDA": 2.22, "HSE06": 3.85, "dielectric-dependent hybrid": 3.94}, {"member": "+2%", "note": "Its own record lists a doubt.", "r²SCAN+rVV10": 2.8, "PBEsol": 2.46, "LDA": 2.23, "HSE06": 3.95, "dielectric-dependent hybrid": 4.07}], "agreement": {"margin": 0.02, "all methods": {"on_each_member's_sign": {"agree": 3, "disagree": 0}, "on_each_pair's_order": {"agree": 1, "disagree": 1, "too_close_to_tell": 1}}, "PBEsol against r²SCAN+rVV10": {"on_each_member's_sign": {"agree": 3, "disagree": 0}, "on_each_pair's_order": {"agree": 2, "disagree": 0, "too_close_to_tell": 1}, "mean_difference": -0.34, "mean_absolute_difference_as_percent_of_the_mean_size": 12.3, "mean_absolute_difference_in_changes_between_members_as_percent_of_their_mean_size": 44.4}, "LDA against r²SCAN+rVV10": {"on_each_member's_sign": {"agree": 3, "disagree": 0}, "on_each_pair's_order": {"agree": 1, "disagree": 0, "too_close_to_tell": 2}, "mean_difference": -0.52, "mean_absolute_difference_as_percent_of_the_mean_size": 18.8, "mean_absolute_difference_in_changes_between_members_as_percent_of_their_mean_size": 88.9}, "HSE06 against r²SCAN+rVV10": {"on_each_member's_sign": {"agree": 3, "disagree": 0}, "on_each_pair's_order": {"agree": 2, "disagree": 0, "too_close_to_tell": 1}, "mean_difference": 1.15, "mean_absolute_difference_as_percent_of_the_mean_size": 41.5, "mean_absolute_difference_in_changes_between_members_as_percent_of_their_mean_size": 11.1}, "dielectric-dependent hybrid against r²SCAN+rVV10": {"on_each_member's_sign": {"agree": 3, "disagree": 0}, "on_each_pair's_order": {"agree": 2, "disagree": 0, "too_close_to_tell": 1}, "mean_difference": 1.24, "mean_absolute_difference_as_percent_of_the_mean_size": 44.9, "mean_absolute_difference_in_changes_between_members_as_percent_of_their_mean_size": 55.6}}}]}